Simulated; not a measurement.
{"formula": "NaVTeO5", "space_group": "P2_1/c", "property": "effective masses", "method": {"name": "r²SCAN without spin–orbit coupling or phonons, as the bare bands' conductivity masses, averaged over each edge's carriers at 300 K", "program": "The DFT code and BoltzTraP2 26.3.1"}, "notes": ["A carrier's mass is the harmonic mean over directions.", "The distance to the next band is the least at one k-point, among the states within 0.1 eV of the edge.", "Coordinates of k are in the reciprocal axes of the conventional cell.", "The remaining notes are on the crystal's structure and ground state.", "In a chromate or an alkali metal's vanadate, the gap in r²SCAN can be too wide, as four were by 15 to 23% in our tests."], "caution": "Some of these results are doubtful; see the notes after them.", "values": {"electron_mass_mₑ": 3.9, "electron_masses_by_direction_mₑ": {"at 11° from the normal to the ab plane": 1.7, "at 11° from a": 8.8, "along b": 14}, "electron_density_of_states_mass_mₑ": 6.9, "effective_density_of_conduction_states_at_300_K_per_cm3": 4.5e+20, "conduction_bottom_at": "near k = (0.02, 0.06, 0.43)", "distance_to_the_next_conduction_band_eV": 0.0, "hole_mass_mₑ": 3.5, "hole_masses_by_direction_mₑ": {"at 15° from the normal to the bc plane": 2.2, "at 15° from c": 3.5, "along b": 8.8}, "hole_density_of_states_mass_mₑ": 5.4, "effective_density_of_valence_states_at_300_K_per_cm3": 3.1e+20, "valence_top_at": "near k = (0.02, 0.06, 0.43)", "distance_to_the_next_valence_band_eV": 0.0}, "structure": {"cell": {"a": 5.823, "b": 11.458, "c": 6.817, "beta": 103.19}, "sites": [["Na", "4e", 0.1758, 0.2143, 0.1804], ["V", "4e", 0.3289, 0.6228, 0.5878], ["Te", "4e", 0.2409, 0.5617, 0.0956], ["O", "4e", 0.124, 0.0913, 0.5198], ["O", "4e", 0.1405, 0.71, 0.6661], ["O", "4e", 0.1653, 0.5561, 0.3561], ["O", "4e", 0.4362, 0.5154, 0.7735], ["O", "4e", 0.4527, 0.2004, 0.9579]], "relaxed_in": "r²SCAN", "starting_structure": "a measured one from the Crystallography Open Database"}, "ground_state": {"method": "r²SCAN", "program": "dft", "energy_above_hull_meV_per_atom": 0, "magnetic_order": "none"}, "notes_on_the_results": {"notes": ["Two bands meet at the conduction bottom, to within 5 meV."], "on_the_method": {"known_error": "We have no test on bands as narrow as its electrons' and holes', whose masses depend strongly on the functional, and whose real carriers often hop as small polarons."}}, "run_times": {"this_property": ["r²SCAN single point with band energies, 5 runs (32 atoms, 24 k-points): from 16 s (bands at 44 k-points) to 53 s (bands at 320 k-points) on 16 vCPUs (AMD EPYC), summing to 3.3 min.", "r²SCAN single point with band energies (32 atoms, 24 k-points, bands at 2 k-points): 18 s on 4 vCPUs (AMD EPYC).", "BoltzTraP2, band interpolation and Boltzmann transport (32 atoms, 12 bands, 490 irreducible k-points): 5 s on 4 vCPUs (AMD EPYC).", "Together these used 55 vCPU-minutes."]}}